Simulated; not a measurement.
{"formula": "LaFeCoAs2", "space_group": "I-4m2", "property": "electric field gradients and quadrupole couplings", "method": {"name": "r²SCAN", "program": "dft", "known_error": "In our tests on 74 crystals, none a known magnet or with a U, 83 quadrupole couplings lay typically 10% from the measured ones, but small ones can be far off, and in four salts with nearly degenerate d orbitals Fe's Mössbauer splittings were mostly 1.6 to 3 times too large."}, "notes": ["The gradients are for atoms at rest. Vzz is the tensor's principal value of largest size. A coupling is the size of eQVzz/h, for the isotope's tabulated quadrupole moment Q (Stone, IAEA, INDC(NDS)-0833, 2021).", "The gradients are those of the magnetic state, whose order, uneven filling of the orbitals or slight distortion can give a site a gradient or an asymmetry that the structure's symmetry forbids. Where it makes a site's atoms differ, the largest is given. An NQR line leaves out the hyperfine field of that order, which would split it.", "The remaining notes are on the crystal's structure and ground state.", "r²SCAN puts the magnetic metals Cr, Fe and Co too low in energy beside many of their compounds, so one that has been made can seem unstable, most of all where that element is among its competing phases.", "r²SCAN can give a metal moments that are too large, or that the real one lacks, and can choose the wrong order."], "caution": "Some of these results are doubtful; see the notes after them.", "structure": {"cell": {"a": 3.971, "c": 11.608}, "sites": [["La", "2a", 0, 0, 0], ["Fe", "2c", 0, 0.5, 0.25], ["Co", "2d", 0, 0.5, 0.75], ["As", "4e", 0, 0, 0.3609]], "relaxed_in": "r²SCAN", "starting_structure": "a calculated one from the Alexandria database"}, "values": {"sites": {"La": {"Vzz_1e21_V_per_m2": -1.34, "asymmetry": 0.45, "isotope": "139La", "quadrupole_coupling_size_MHz": 6.66, "highest_NQR_line_MHz": 1.4}, "Fe": {"Vzz_1e21_V_per_m2": -3.63, "asymmetry": 0.87}, "Co": {"Vzz_1e21_V_per_m2": 3.56, "asymmetry": 0.9, "isotope": "59Co", "quadrupole_coupling_size_MHz": 36.2, "highest_NQR_line_MHz": 7.07}, "As": {"Vzz_1e21_V_per_m2": 4.13, "asymmetry": 0.67, "Vzz_axis": "along c", "isotope": "75As", "quadrupole_coupling_size_MHz": 31.1, "highest_NQR_line_MHz": 16.6}}}, "ground_state": {"method": "r²SCAN", "program": "dft", "energy_above_hull_meV_per_atom": 170, "magnetic_order": "antiferromagnetic"}, "notes_on_the_results": {"notes": ["By Löwdin's projections, As's p orbital along the axis of Vzz holds 1.26 electrons, and the two across it 1.32 each on average. These counts move charge from anions to cations, so they compare only between sites with like neighbours, and to about 0.03 electron. In our tests an imbalance of under 0.2 electron followed the gradient poorly.", "At La, Fe and Co, a coarser mesh of k-points may change the gradient by up to a quarter, or by 0.04 × 10²¹ V/m² where it is small.", "Where the asymmetry is near 1, Vzz's sign and axis say little."]}, "run_times": {"this_property": ["r²SCAN single point with electric field gradients, 2 runs (10 atoms, spin-polarised): 2.3 min (1,024 k-points) and 4.2 min (2,200 k-points) on 16 vCPUs (AMD EPYC).", "r²SCAN single point (10 atoms, 576 k-points, spin-polarised): 87 s on 16 vCPUs (AMD EPYC).", "Together these used 2.1 vCPU-hours."]}}